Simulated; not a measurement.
{"formula": "Hf3V8Mo", "space_group": "P3m1", "property": "Bader charges", "method": {"name": "r²SCAN, with Bader's analysis of the density", "program": "our DFT code", "known_error": "In our tests on over 100 crystals, our DFT code's and VASP's mean charges of an element differed by 0.01 e in the median, and by about 0.3 e at most, in perchlorates, where our DFT code's match a calculation with all the electrons."}, "notes": ["Sites are numbered by element in the order of the structure's list, and are given only where an element's atoms differ by 0.05 e or more.", "A Bader charge is not an oxidation state: in a salt it's usually smaller, and in an alloy it also counts how the atoms share the space.", "Our own script averages the atoms' charges, and gives any maximum of the density on a bond between two like atoms of a non-metal or metalloid to those atoms.", "Electrons between the atoms, as in an electride, count as an atom's unless the density has a maximum there.", "The values leave out spin–orbit coupling."], "structure": {"cell": {"a": 5.132, "c": 8.187}, "sites": [["Hf", "1a", 0, 0, 0], ["Hf", "1a", 0, 0, 0.3783], ["Hf", "1b", "1/3", "2/3", 0.5099], ["V", "1c", "2/3", "1/3", 0.441], ["V", "1c", "2/3", "1/3", 0.9388], ["V", "3d", 0.4965, 0.5035, 0.1835], ["V", "3d", 0.8359, 0.1641, 0.6958], ["Mo", "1b", "1/3", "2/3", 0.8811]], "relaxed_in": "r²SCAN", "starting_structure": "a calculated one from the Alexandria database"}, "values": {"mean_charges_e": {"Hf": 1.02, "V": -0.29, "Mo": -0.73}, "charges_of_unlike_sites_e": {"Hf1": 1.09, "Hf2": 0.97, "Hf3": 1.01, "V1": -0.5, "V2": -0.2, "V3": -0.32, "V4": -0.23}, "mean_basin_volumes_Å3": {"Hf": 15.6, "V": 14.9, "Mo": 21.0}}, "ground_state": {"method": "r²SCAN", "program": "our DFT code", "energy_above_hull_meV_per_atom": 52, "magnetic_order": "none"}, "run_times": {"this_property": ["Our DFT code, r²SCAN single point with Bader charges (12 atoms, 576 k-points): 74 s on 4 vCPUs (AMD EPYC)."]}}